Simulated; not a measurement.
{"material": "CaZrO₃/SrHfO₃ on CaZrO₃(001)", "family": "junctions of perovskite oxides", "design": {"substrate": "CaZrO3", "face": "001", "first": "CaZrO3", "second": "SrHfO3"}, "junction": "CaZrO₃/SrHfO₃ on CaZrO₃(001)", "structure": "perovskite", "substrate": "CaZrO₃", "face": "(001)", "method": {"program": "dft", "version": "0.2.0 for most permittivities and relaxations of superlattices", "settings": "PAW at 520 eV. Each layer is relaxed in r²SCAN as a strained bulk crystal. Its band edges are those of a dielectric-dependent hybrid, which is PBE0 with its share of exact exchange set once to the inverse of the layer's electronic permittivity in r²SCAN. r²SCAN adds the shifts from a finer k-mesh and from spin–orbit coupling. The potentials at the atoms of an r²SCAN superlattice line up the two layers, whose middles are held while the interfaces relax, and the barriers are the mean of its two interfaces'."}, "check_against_measurements": {"summary": "The barrier for holes was compared with five measured junctions (Schafranek et al., 2011; Treske et al., 2015; Baniecki et al., 2017; Kim et al., 2019; Hoffmann et al., 2026), which are too few for a verdict. Two of the five are photoemission values that their authors think 0.3 and 0.4 eV too small, and two more junctions were left out since laboratories disagree. Its mean error was 0.58 eV in a value, more than the measured values' mean size of 0.34 eV, and 0.43 eV in a change between two junctions, which beats predicting no change (0.73 eV) only through one of the five. Two barriers calculated as 1.1 eV were measured as 0.16 and 0.30 eV, and one calculated as −0.54 eV as 0.15 eV. HSE06, which hadn't been chosen beforehand, did better on the same five, with 0.37 eV in a value and 0.16 eV in a change. The barrier for electrons did worse than predicting no change, with a mean error of 1.2 eV on six junctions, whose values were derived from valence offsets and gaps, or from tunnelling fits that their authors call underestimates (Kim et al., 2017 and 2019; Cho et al., 2021). Alloys and the gaps are unchecked.", "properties": {"barrier for holes": {"bar": "missed, with too few cases, an error in a change of 0.43 eV, against a bar of 0.35 and 0.73 for predicting no change, and an error in a value of 0.58 eV, against a bar of 0.17", "least_change_taken_as_resolved": "0.75 eV"}}, "failed": {"barrier for electrons": "an error in a change of 0.83 eV, against a bar of 0.13 and 0.27 for predicting no change"}}, "warnings": "An alloy is one small ordered cell, the interfaces are undoped, and the atoms don't vibrate. Whether a layer could be grown, or would relax its strain, separate or take another structure, is untested. Each bulk layer keeps a centre of inversion, so a ferroelectric is calculated unpolarised. The superlattice's free planes can polarise. In five junctions with a titanate, barring their moves in the plane changed the r²SCAN line-up by up to 0.05 eV. Relaxed in the DFT code's r²SCAN, eleven alloys' lattice constants lay from 0.1% below to 0.8% above the interpolated ones, so an alloy's strains can be out by that much. Two B cations in equal amounts are in rock-salt order, whose gap may be far from a random alloy's. The layers share an AO plane at one interface and a BO₂ plane at the other, and the barriers are the mean of the two. Those planes leave no charge even where the cations' valences differ, so any electron gas is left out.", "definitions": "The barrier for electrons is the second layer's conduction edge less the first's, and that for holes is the first's valence edge less the second's. Of the four methods, the last is the result, and the only one that the check against measurements speaks of. The substrate only sets the lattice in the plane. Strain is positive under tension, against a lattice that in an alloy is interpolated linearly between calculated ones.", "barriers_from_the_first_layer_into_the_second_eV": {"r²SCAN": {"electrons": 0.189, "holes": 0.006}, "HSE06": {"electrons": 0.171, "holes": 0.035}, "dielectric-dependent hybrid": {"electrons": 0.203, "holes": 0.086}, "that hybrid with spin–orbit coupling": {"electrons": 0.126, "holes": 0.047}}, "calculated_alignment": "between straddling and staggered, as one barrier is under 0.1 eV", "layers": [{"material": "CaZrO₃", "is_an_ordered_model_of_an_alloy": false, "strains_along_the_cell_vectors_in_the_plane_percent": [0.0, 0.0], "principal_strains_in_the_plane_percent": [-0.0, -0.0], "strain_along_the_growth_percent": -0.02, "mean_bonds_A": {"Zr–O": 2.099}, "mean_B_O_B_angles_degrees": {"in the plane": 146.1, "across the plane": 144.3}, "electronic_permittivity_r2scan": 4.26, "share_of_exact_exchange": 0.235, "orbitals_of_the_edges_r2scan": {"valence": {"O 2p": 0.99, "Zr 4p": 0.01}, "conduction": {"O 2p": 0.031, "Zr 4d": 0.968}}, "gap_eV": {"r²SCAN": 4.497, "HSE06": 5.56, "dielectric-dependent hybrid": 6.168, "that hybrid with spin–orbit coupling": 6.155}, "structure_before_relaxing_A": {"symbols": ["O", "O", "O", "O", "O", "O", "O", "O", "O", "O", "O", "O", "Zr", "Zr", "Zr", "Zr", "Ca", "Ca", "Ca", "Ca"], "cell": [[5.671, 0.0, 0.0], [0.0, 5.671, 0.0], [0.0, 0.0, 8.02]], "positions": [[1.275975, 1.559525, -0.2005], [4.111475, 1.275975, 0.2005], [1.559525, 4.395025, -0.2005], [4.395025, 4.111475, 0.2005], [0.28355, 0.0, 2.005], [2.55195, 2.8355, 2.005], [1.275975, 1.559525, 4.2105], [4.111475, 1.275975, 3.8095], [1.559525, 4.395025, 4.2105], [4.395025, 4.111475, 3.8095], [-0.28355, 0.0, 6.015], [3.11905, 2.8355, 6.015], [0.0, 0.0, 0.0], [2.8355, 2.8355, 0.0], [0.0, 0.0, 4.01], [2.8355, 2.8355, 4.01], [2.8355, 0.0, 2.005], [0.0, 2.8355, 2.005], [2.8355, 0.0, 6.015], [0.0, 2.8355, 6.015]]}, "structure_after_relaxing_A": {"symbols": ["O", "O", "O", "O", "O", "O", "O", "O", "O", "O", "O", "O", "Zr", "Zr", "Zr", "Zr", "Ca", "Ca", "Ca", "Ca"], "cell": [[5.671, 0.0, 0.0], [0.0, 5.671, 0.0], [0.0, 0.0, 8.018091]], "positions": [[1.128148, 1.7058, 7.564826], [3.963648, 1.1297, 0.453265], [1.707352, 4.5413, 7.564826], [4.542852, 3.9652, 0.453265], [0.603674, 0.229431, 2.004523], [2.231826, 3.064931, 2.004523], [1.128148, 1.7058, 4.46231], [3.963648, 1.1297, 3.555781], [1.707352, 4.5413, 4.46231], [4.542852, 3.9652, 3.555781], [5.067326, -0.229431, 6.013568], [3.439174, 2.606069, 6.013568], [0.0, 0.0, -0.0], [2.8355, 2.8355, -0.0], [0.0, 0.0, 4.009045], [2.8355, 2.8355, 4.009045], [2.89674, -0.261351, 2.004523], [-0.06124, 2.574149, 2.004523], [2.77426, 0.261351, 6.013568], [0.06124, 3.096851, 6.013568]]}}, {"material": "SrHfO₃", "is_an_ordered_model_of_an_alloy": false, "strains_along_the_cell_vectors_in_the_plane_percent": [-1.89, -1.89], "principal_strains_in_the_plane_percent": [-1.89, -1.89], "strain_along_the_growth_percent": 2.02, "mean_bonds_A": {"Hf–O": 2.069}, "mean_B_O_B_angles_degrees": {"in the plane": 153.8, "across the plane": 172.7}, "electronic_permittivity_r2scan": 4.1, "share_of_exact_exchange": 0.244, "orbitals_of_the_edges_r2scan": {"valence": {"O 2p": 0.98, "Hf 5p": 0.009, "Hf 4f": 0.01}, "conduction": {"O 2p": 0.031, "Hf 5d": 0.957, "Sr 5s": 0.008}}, "gap_eV": {"r²SCAN": 4.692, "HSE06": 5.767, "dielectric-dependent hybrid": 6.457, "that hybrid with spin–orbit coupling": 6.328}, "structure_before_relaxing_A": {"symbols": ["O", "O", "O", "O", "O", "O", "O", "O", "O", "O", "O", "O", "Hf", "Hf", "Hf", "Hf", "Sr", "Sr", "Sr", "Sr"], "cell": [[5.671, 0.0, 0.0], [0.0, 5.671, 0.0], [0.0, 0.0, 8.267906]], "positions": [[1.275975, 1.559525, -0.206702], [4.111475, 1.275975, 0.206702], [1.559525, 4.395025, -0.206702], [4.395025, 4.111475, 0.206702], [0.283545, 0.0, 2.066977], [2.551955, 2.8355, 2.066977], [1.559525, 1.275975, 4.340655], [4.395025, 1.559525, 3.927252], [1.275975, 4.111475, 4.340655], [4.111475, 4.395025, 3.927252], [-0.283545, 0.0, 6.20093], [3.119045, 2.8355, 6.20093], [0.0, 0.0, 0.0], [2.8355, 2.8355, 0.0], [0.0, 0.0, 4.133953], [2.8355, 2.8355, 4.133953], [2.8355, 0.0, 2.066977], [0.0, 2.8355, 2.066977], [2.8355, 0.0, 6.20093], [0.0, 2.8355, 6.20093]]}, "structure_after_relaxing_A": {"symbols": ["O", "O", "O", "O", "O", "O", "O", "O", "O", "O", "O", "O", "Hf", "Hf", "Hf", "Hf", "Sr", "Sr", "Sr", "Sr"], "cell": [[5.671, 0.0, 0.0], [0.0, 5.671, 0.0], [0.0, -0.020921, 8.339116]], "positions": [[1.093705, 1.720926, 8.255664], [3.929205, 1.093652, 0.083453], [1.741795, 4.556426, 8.255664], [4.577295, 3.929152, 0.083453], [0.133757, -0.00523, 2.084779], [2.701743, 2.83027, 2.084779], [1.741795, 1.083192, 4.253011], [4.577295, 1.731387, 4.086105], [1.093705, 3.918692, 4.253011], [3.929205, 4.566887, 4.086105], [5.537243, -0.015691, 6.254337], [2.969257, 2.819809, 6.254337], [-0.0, 0.0, -0.0], [2.8355, 2.8355, -0.0], [-0.0, -0.010461, 4.169558], [2.8355, 2.825039, 4.169558], [2.809302, -0.00523, 2.084779], [0.026198, 2.83027, 2.084779], [2.861698, -0.015691, 6.254337], [-0.026198, 2.819809, 6.254337]]}}], "superlattice": {"thicknesses_A": {"CaZrO₃": 22.0, "SrHfO₃": 27.1}, "atoms_held": [1, 3, 6, 8, 11, 14, 17, 20, 23, 26, 29, 31, 34, 36, 39, 42, 45, 48, 51, 53, 56, 59, 63, 66, 70, 73, 76, 79, 82, 85, 89, 92, 95, 98, 102, 105, 108, 111, 115, 118], "structure_before_relaxing_A": {"symbols": ["O", "O", "O", "O", "O", "O", "O", "O", "O", "O", "O", "O", "O", "O", "O", "O", "O", "O", "O", "O", "O", "O", "O", "O", "O", "O", "O", "O", "O", "O", "O", "O", "O", "Zr", "Zr", "Zr", "Zr", "Zr", "Zr", "Zr", "Zr", "Zr", "Zr", "Zr", "Ca", "Ca", "Ca", "Ca", "Ca", "Ca", "Ca", "Ca", "Ca", "Ca", "Ca", "O", "O", "O", "O", "O", "O", "O", "O", "O", "O", "O", "O", "O", "O", "O", "O", "O", "O", "O", "O", "O", "O", "O", "O", "O", "O", "O", "O", "O", "O", "O", "O", "O", "O", "O", "O", "O", "O", "O", "Hf", "Hf", "Hf", "Hf", "Hf", "Hf", "Hf", "Hf", "Hf", "Hf", "Hf", "Hf", "Hf", "Sr", "Sr", "Sr", "Sr", "Sr", "Sr", "Sr", "Sr", "Sr", "Sr", "Sr", "Sr", "Sr"], "cell": [[5.671, 0.0, 0.0], [0.0, 5.671, 0.0], [0.0, -0.067993, 49.151877]], "positions": [[1.128148, 1.637807, 48.698612], [1.128148, 1.7058, 7.564826], [1.128148, 1.7058, 15.582917], [3.963648, 1.1297, 8.471356], [3.963648, 1.1297, 16.489447], [1.707352, 4.473307, 48.698612], [1.707352, 4.5413, 7.564826], [1.707352, 4.5413, 15.582917], [4.542852, 3.9652, 8.471356], [4.542852, 3.9652, 16.489447], [0.603674, 0.229431, 2.004523], [0.603674, 0.229431, 10.022614], [0.603674, 0.229431, 18.040705], [2.231826, 3.064931, 2.004523], [2.231826, 3.064931, 10.022614], [2.231826, 3.064931, 18.040705], [1.128148, 1.7058, 4.46231], [1.128148, 1.7058, 12.480401], [1.128148, 1.7058, 20.498492], [3.963648, 1.1297, 3.555781], [3.963648, 1.1297, 11.573872], [3.963648, 1.1297, 19.591963], [1.707352, 4.5413, 4.46231], [1.707352, 4.5413, 12.480401], [1.707352, 4.5413, 20.498492], [4.542852, 3.9652, 3.555781], [4.542852, 3.9652, 11.573872], [4.542852, 3.9652, 19.591963], [5.067326, 5.441569, 6.013568], [5.067326, 5.441569, 14.031659], [3.439174, 2.606069, 6.013568], [3.439174, 2.606069, 14.031659], [3.439174, 2.606069, 22.04975], [0.0, 0.0, 0.0], [0.0, 0.0, 8.018091], [0.0, 0.0, 16.036182], [2.8355, 2.8355, 8.018091], [2.8355, 2.8355, 16.036182], [0.0, 0.0, 4.009045], [0.0, 0.0, 12.027136], [0.0, 0.0, 20.045227], [2.8355, 2.8355, 4.009045], [2.8355, 2.8355, 12.027136], [2.8355, 2.8355, 20.045227], [2.89674, 5.409649, 2.004523], [2.89674, 5.409649, 10.022614], [2.89674, 5.409649, 18.040705], [5.60976, 2.574149, 2.004523], [5.60976, 2.574149, 10.022614], [5.60976, 2.574149, 18.040705], [2.77426, 0.261351, 6.013568], [2.77426, 0.261351, 14.031659], [0.06124, 3.096851, 6.013568], [0.06124, 3.096851, 14.031659], [0.06124, 3.096851, 22.04975], [1.093705, 1.736617, 24.051077], [1.093705, 1.715696, 32.390193], [1.093705, 1.694775, 40.729309], [3.929205, 1.088422, 24.217982], [3.929205, 1.067501, 32.557098], [3.929205, 1.04658, 40.896214], [3.929205, 1.093652, 0.083453], [1.741795, 4.572117, 24.051077], [1.741795, 4.551196, 32.390193], [1.741795, 4.530275, 40.729309], [4.577295, 3.923922, 24.217982], [4.577295, 3.903001, 32.557098], [4.577295, 3.88208, 40.896214], [4.577295, 3.929152, 0.083453], [0.133757, -0.01046, 26.219308], [0.133757, -0.031381, 34.558424], [0.133757, -0.052302, 42.89754], [2.701743, 2.82504, 26.219308], [2.701743, 2.804119, 34.558424], [2.701743, 2.783198, 42.89754], [1.741795, 1.077962, 28.38754], [1.741795, 1.057041, 36.726656], [1.741795, 1.03612, 45.065772], [4.577295, 1.726157, 28.220634], [4.577295, 1.705236, 36.55975], [4.577295, 1.684315, 44.898866], [1.093705, 3.913462, 28.38754], [1.093705, 3.892541, 36.726656], [1.093705, 3.87162, 45.065772], [3.929205, 4.561657, 28.220634], [3.929205, 4.540736, 36.55975], [3.929205, 4.519815, 44.898866], [5.537243, -0.0, 22.04975], [5.537243, -0.020921, 30.388866], [5.537243, -0.041842, 38.727982], [5.537243, -0.062763, 47.067098], [2.969257, 2.814579, 30.388866], [2.969257, 2.793658, 38.727982], [2.969257, 2.772737, 47.067098], [0.0, -0.00523, 24.134529], [0.0, -0.026151, 32.473645], [0.0, -0.047072, 40.812761], [2.8355, 2.83027, 24.134529], [2.8355, 2.809349, 32.473645], [2.8355, 2.788428, 40.812761], [2.8355, 2.8355, -0.0], [0.0, -0.015691, 28.304087], [0.0, -0.036612, 36.643203], [0.0, -0.057533, 44.982319], [2.8355, 2.819809, 28.304087], [2.8355, 2.798888, 36.643203], [2.8355, 2.777967, 44.982319], [2.809302, -0.01046, 26.219308], [2.809302, -0.031381, 34.558424], [2.809302, -0.052302, 42.89754], [0.026198, 2.82504, 26.219308], [0.026198, 2.804119, 34.558424], [0.026198, 2.783198, 42.89754], [2.861698, -0.0, 22.04975], [2.861698, -0.020921, 30.388866], [2.861698, -0.041842, 38.727982], [2.861698, -0.062763, 47.067098], [5.644802, 2.814579, 30.388866], [5.644802, 2.793658, 38.727982], [5.644802, 2.772737, 47.067098]]}, "structure_after_relaxing_A": {"symbols": ["O", "O", "O", "O", "O", "O", "O", "O", "O", "O", "O", "O", "O", "O", "O", "O", "O", "O", "O", "O", "O", "O", "O", "O", "O", "O", "O", "O", "O", "O", "O", "O", "O", "Zr", "Zr", "Zr", "Zr", "Zr", "Zr", "Zr", "Zr", "Zr", "Zr", "Zr", "Ca", "Ca", "Ca", "Ca", "Ca", "Ca", "Ca", "Ca", "Ca", "Ca", "Ca", "O", "O", "O", "O", "O", "O", "O", "O", "O", "O", "O", "O", "O", "O", "O", "O", "O", "O", "O", "O", "O", "O", "O", "O", "O", "O", "O", "O", "O", "O", "O", "O", "O", "O", "O", "O", "O", "O", "O", "Hf", "Hf", "Hf", "Hf", "Hf", "Hf", "Hf", "Hf", "Hf", "Hf", "Hf", "Hf", "Hf", "Sr", "Sr", "Sr", "Sr", "Sr", "Sr", "Sr", "Sr", "Sr", "Sr", "Sr", "Sr", "Sr"], "cell": [[5.671, 0.0, 0.0], [0.0, 5.671, 0.0], [0.0, -0.067993, 49.151877]], "positions": [[1.092794, 1.67573, 48.868752], [1.128148, 1.7058, 7.564826], [1.131413, 1.702284, 15.5688], [3.963648, 1.1297, 8.471356], [3.959908, 1.13132, 16.501326], [1.751379, 4.502682, 48.870189], [1.707352, 4.5413, 7.564826], [1.701696, 4.540934, 15.59071], [4.542852, 3.9652, 8.471356], [4.539616, 3.970585, 16.501208], [0.566582, 0.213814, 2.013237], [0.603674, 0.229431, 10.022614], [0.594251, 0.259568, 18.042671], [2.275272, 3.044041, 2.00325], [2.231826, 3.064931, 10.022614], [2.231268, 3.042037, 18.036735], [1.136611, 1.688133, 4.460829], [1.128148, 1.7058, 12.480401], [1.07259, 1.761802, 20.513713], [3.944585, 1.102418, 3.544927], [3.963648, 1.1297, 11.573872], [3.94569, 1.13479, 19.657414], [1.699191, 4.522874, 4.458222], [1.707352, 4.5413, 12.480401], [1.718033, 4.57024, 20.366581], [4.562358, 3.938418, 3.54437], [4.542852, 3.9652, 11.573872], [4.513953, 3.993939, 19.622353], [5.058671, 5.435032, 6.014571], [5.067326, 5.441569, 14.031659], [3.44696, 2.600139, 6.012795], [3.439174, 2.606069, 14.031659], [3.331996, 2.774373, 22.098081], [0.035736, -0.02828, 0.012273], [0.0, 0.0, 8.018091], [-0.004784, 0.009114, 16.03658], [2.8355, 2.8355, 8.018091], [2.834129, 2.83584, 16.035588], [-0.015051, -0.004968, 4.015815], [0.0, 0.0, 12.027136], [0.011987, 0.004186, 20.037701], [2.849683, 2.829976, 4.01189], [2.8355, 2.8355, 12.027136], [2.797866, 2.834524, 20.043436], [2.86908, 5.411641, 1.954703], [2.89674, 5.409649, 10.022614], [2.888145, 5.405841, 18.068627], [5.636554, 2.576124, 1.954871], [5.60976, 2.574149, 10.022614], [5.597537, 2.595538, 18.067811], [2.763356, 0.258278, 6.003836], [2.77426, 0.261351, 14.031659], [0.071436, 3.093189, 6.004463], [0.06124, 3.096851, 14.031659], [-0.004708, 3.065683, 22.161234], [1.127071, 1.725394, 23.808199], [1.093705, 1.715696, 32.390193], [1.093683, 1.699854, 40.721775], [3.95041, 1.122377, 24.367311], [3.929205, 1.067501, 32.557098], [3.933837, 1.056515, 40.903607], [3.952634, 1.12366, 0.328811], [1.693836, 4.535646, 23.962174], [1.741795, 4.551196, 32.390193], [1.741845, 4.535359, 40.721551], [4.551615, 3.970591, 24.404009], [4.577295, 3.903001, 32.557098], [4.572665, 3.89185, 40.903197], [4.53871, 3.948454, 0.328682], [0.258214, 0.065812, 26.220482], [0.133757, -0.031381, 34.558424], [0.16647, -0.056398, 42.896975], [2.590175, 2.797772, 26.21906], [2.701743, 2.804119, 34.558424], [2.668633, 2.779529, 42.899308], [1.750245, 1.071431, 28.45536], [1.741795, 1.057041, 36.726656], [1.705931, 1.088722, 45.10926], [4.56233, 1.699517, 28.202946], [4.577295, 1.705236, 36.55975], [4.572703, 1.696594, 44.839402], [1.104185, 3.913339, 28.412732], [1.093705, 3.892541, 36.726656], [1.128996, 3.924108, 45.110187], [3.969165, 4.52339, 28.159717], [3.929205, 4.540736, 36.55975], [3.932533, 4.531384, 44.840139], [5.290742, -0.220214, 22.103164], [5.515148, -0.026822, 30.387718], [5.537243, -0.041842, 38.727982], [5.396169, -0.085529, 47.061085], [2.991452, 2.84098, 30.38793], [2.969257, 2.793658, 38.727982], [3.108451, 2.747221, 47.071804], [-0.018759, 0.030435, 24.13731], [0.0, -0.026151, 32.473645], [0.001423, -0.040145, 40.813451], [2.863704, 2.859688, 24.134626], [2.8355, 2.809349, 32.473645], [2.833967, 2.795483, 40.814813], [2.798953, 2.808488, 0.011949], [0.017787, -0.019132, 28.301601], [0.0, -0.036612, 36.643203], [-0.012979, -0.036783, 44.982115], [2.83064, 2.806758, 28.300797], [2.8355, 2.798888, 36.643203], [2.847762, 2.798749, 44.986991], [2.815408, -0.028072, 26.239863], [2.809302, -0.031381, 34.558424], [2.798083, -0.027062, 42.891483], [0.029043, 2.808773, 26.245051], [0.026198, 2.804119, 34.558424], [0.037086, 2.80801, 42.891028], [2.804003, 0.191539, 22.131662], [2.879195, -0.043874, 30.39572], [2.861698, -0.041842, 38.727982], [2.86035, -0.022129, 47.03003], [5.641957, 2.806966, 30.389705], [5.644802, 2.793658, 38.727982], [5.6444, 2.811042, 47.028922]]}}, "run_times": ["r²SCAN relaxation of a strained layer in the DFT code, 4 runs (20 atoms): 23 to 68 s each on 16 vCPUs (AMD EPYC, Intel Xeon).", "r²SCAN bands and permittivity of a strained layer in the DFT code, 2 runs (20 atoms): 101 to 131 s each on 16 vCPUs (AMD EPYC, Intel Xeon).", "r²SCAN, HSE06, dielectric-dependent hybrid and spin–orbit levels of a strained layer in the DFT code, 2 runs (20 atoms): 105 to 160 s each on 16 vCPUs (AMD EPYC).", "r²SCAN relaxation of the superlattice (120 atoms): 265 s on 16 vCPUs (Intel Xeon)."]}